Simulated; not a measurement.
{"formula": "Pt4Cu2In2B", "space_group": "I4/mmm", "property": "plasma frequency and Fermi velocity", "method": {"name": "r²SCAN", "program": "The DFT code and BoltzTraP2 26.3.1", "known_error": "In our tests on 28 metals, its plasma frequencies missed the measured ones by 13% in the median and were mostly too high, most of all in the magnets Fe and FeSn, at 1.7 and 2.6 times the measured."}, "notes": ["BoltzTraP2 interpolated the bands from 936 irreducible k-points. The sums over the Fermi surface are at 300 K, without spin–orbit coupling. The plasma frequency is Drude's, unscreened. All electrons are taken to have one mean free path λ, which isn't calculated. Correlations that make electrons heavier are left out."], "structure": {"cell": {"a": 5.744, "c": 8.072}, "sites": [["Pt", "8h", 0.2545, 0.2545, 0], ["Cu", "4e", 0, 0, 0.2657], ["In", "4d", 0, 0.5, 0.25], ["B", "2a", 0, 0, 0]], "relaxed_in": "r²SCAN", "starting_structure": "a calculated one from the Alexandria database"}, "values": {"plasma_frequency_eV": 5.46, "rms_fermi_velocity_1e5_m_per_s": 6.39, "resistivity_times_mean_free_path_1e-16_ohm_m2": 12.9, "lowest_plasma_frequency_eV": 4.88, "highest_plasma_frequency_eV": 6.47, "resistivity_times_mean_free_path_along_best_axis_1e-16_ohm_m2": 10.5, "resistivity_times_mean_free_path_along_worst_axis_1e-16_ohm_m2": 14.5}, "ground_state": {"method": "r²SCAN", "program": "dft", "energy_above_hull_meV_per_atom": 58, "magnetic_order": "none"}, "notes_on_the_results": {"notes": ["The plasma frequency is 4.88 eV in the ab plane and 6.47 along c, with a root mean square of 5.46. On their own k-mesh, these sums have 0.41 states per eV and atom at the Fermi level.", "The resistivity times λ is 14.5 × 10⁻¹⁶ Ω m² in the ab plane and 10.5 along c, with a harmonic mean of 12.9.", "The remaining notes are on the crystal's structure and ground state.", "Spin–orbit coupling takes the ground state's density of states at the Fermi level from 0.40 to 0.28 per eV per atom."]}, "run_times": {"this_property": ["r²SCAN single point with band energies, 2 runs (9 atoms, 7×7×7 k-mesh): 14 s (bands at 59 k-points) and 23 s (bands at 150 k-points) on 4 vCPUs (AMD EPYC).", "r²SCAN single point with band energies, 5 runs (9 atoms, 7×7×7 k-mesh): from 13 s to 16 s (both of those: bands at 320 k-points) on 16 vCPUs (AMD EPYC), summing to 71 s.", "BoltzTraP2, band interpolation and Boltzmann transport, 4 runs (9 atoms, 4 bands): from 10 s (349 irreducible k-points) to 14 s (936 irreducible k-points) on 4 vCPUs (Intel Xeon), summing to 46 s.", "Together these used 24 vCPU-minutes."]}}